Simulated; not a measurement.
{"formula": "NaBaPdH3", "space_group": "P6_3/mmc", "property": "lattice thermal conductivity", "of": {"temperature_K": 600}, "method": {"name": "the phonons' Boltzmann equation with three-phonon, four-phonon and isotope scattering, and wave-like tunnelling between branches, on forces from r²SCAN", "program": "The DFT code, phono3py 4.13 and FourPhonon 1.3, with our own scripts for the force constants", "known_error": "In our tests near 300 K, some in PBEsol, crystals that were too anharmonic for this method or had imaginary modes came out at 0.3 to 4 times the measured value."}, "notes": ["Wavevectors q are in the reciprocal axes of the conventional cell.", "The remaining notes are on the crystal's structure and ground state.", "The gap in r²SCAN is typically 20 to 30% too narrow, by our tests."], "caution": "Some of these results are doubtful; see the notes after them.", "values": {"conductivity_W_per_m_K": null}, "structure": {"cell": {"a": 6.066, "c": 6.055}, "sites": [["Na", "2a", 0, 0, 0], ["Ba", "2c", "1/3", "2/3", 0.25], ["Pd", "2d", "1/3", "2/3", 0.75], ["H", "6h", 0.8312, 0.6624, 0.25]], "relaxed_in": "r²SCAN", "starting_structure": "a calculated one from the Materials Project"}, "ground_state": {"method": "r²SCAN", "program": "dft", "energy_above_hull_meV_per_atom": 0, "magnetic_order": "none"}, "notes_on_the_results": {"notes": ["The conductivity isn't settled, since in displacements as large as thermal motion's at 600 K the cubic forces are 48.3% of the harmonic ones, and we trust force constants of the lattice at rest only up to 30%. The fitted force constants give no imaginary phonon.", "Its phonons' widths are on average 65.0% of their frequencies, counting none as over 100%, where we trust this perturbation theory only up to 8%. Without four-phonon scattering, whose calculated rates are unsure once they are so high, the mean width would be 31.2%. The solution itself came to 0.64 W/(m K), as a mean over directions. That and the figures below may be far off, and count as no values. In our tests, crystals that were too anharmonic mostly came out at 0.4 to 0.9 times their measured conductivities, but CuI at 4 times. The force constants were fitted to the forces in 62 randomly displaced supercells, with Born charges found by perturbation theory with r²SCAN.", "By direction, the solution came to 0.63 W/(m K) in the plane of a and b, and 0.66 along c.", "The heat capacity is 2.23 MJ/(m³ K). In displacements as large as classical thermal motion's, the cubic forces are 48% of the harmonic ones. The strongest bonds set that figure, which says little of a loosely held atom. Over all the modes, most of which carry little heat, the phonons' widths are on average 65.0% of their frequencies, and would be 31.2% without four-phonon scattering. Four-phonon collisions make 55% of the scattering of those that carry the heat.", "Half of the heat is carried by phonons below 110 cm⁻¹, and nine tenths below 215, in a spectrum that reaches 1561 and whose widest gap runs from 676 to 1394. Half is carried by free paths of over 0.98 nm, in modes that hold 2.1% of the heat capacity. Half is carried by phonons that are faster than 3.2 km/s, and half by those that live longer than 0.26 ps. These medians follow whichever modes still carry the heat, so more scattering can raise them.", "By frequency, in steps of 25 cm⁻¹ from zero, the shares of the heat are 8, 26, 7, 5, 9, 13, 11, 10, 5 and 2%, with 4% above 250. By branch, counted from the lowest at each wavevector, the first 6 carry 9, 10, 17, 1, 3 and 1%, and the other 30 together 59%.", "These are the 8 modes with the largest shares of the heat on this mesh of 729 wavevectors, each with its number of equivalent wavevectors, its frequency, speed and lifetime, and their joint share: branch 3 at q = (1/9, 0, 1/9), ×12, 31 cm⁻¹, 3.1 km/s, 2.0 ps, 4.6%; branch 3 at q = (0, 0, 1/9), ×2, 25 cm⁻¹, 3.9 km/s, 6.6 ps, 4.6%; branch 3 at q = (1/9, 0, 0), ×6, 28 cm⁻¹, 3.7 km/s, 1.8 ps, 3.5%; branch 2 at q = (1/9, 0, 1/9), ×12, 23 cm⁻¹, 2.5 km/s, 1.6 ps, 2.4%; branch 17 at q = (2/9, 1/9, 4/9), ×24, 173 cm⁻¹, 4.1 km/s, 0.35 ps, 2.1%; branch 17 at q = (1/3, 1/9, 4/9), ×24, 169 cm⁻¹, 4.3 km/s, 0.31 ps, 2.1%; branch 14 at q = (1/3, 2/9, 1/3), ×24, 135 cm⁻¹, 4.5 km/s, 0.26 ps, 1.9%; branch 1 at q = (1/9, 1/9, 1/9), ×12, 27 cm⁻¹, 3.3 km/s, 0.76 ps, 1.7%. The modes nearest Γ also stand for the longer waves that the mesh misses, so their shares, and those of the lowest frequencies, depend on the mesh. The four-phonon rates are sampled at random, so the lifetime and share of a mode that is scattered mostly that way can be far off.", "It would be 79% higher without four-phonon scattering, the same with one isotope of each element, and 1% lower by relaxation times, which treat every collision as resisting the flow. Tunnelling between modes gives 65% of it, or 0.42 W/(m K), which is left out of the shares of the heat above. Our own correction for the longest sound waves, which phono3py's mesh samples poorly, gives 3% of the conductivity. In grains of 100 nm, whose walls scatter every phonon, it is 0.63 W/(m K), or 98% as much. That includes 0.42 W/(m K) of tunnelling, which was calculated again with the walls' scattering added to the modes' widths. Of the heat in those grains, tunnelling aside, half is carried below 115 cm⁻¹ and nine tenths below 215, and the lowest three branches carry 34%. With tunnelling, the conductivity within such a grain is 0.62 W/(m K) along a, 0.62 along b and 0.65 along c. Tunnelling isn't calculated again for the mean values without four-phonon scattering and with one isotope of each element, but is held at 0.42 W/(m K).", "By the fitted force constants, the lowest optical mode at Γ is 62 cm⁻¹, moving the atoms mostly perpendicular to c, with 69% of its kinetic energy on Pd and 31% on Ba; and the lowest mode of the waves that double the cell, at M, is 13 cm⁻¹, moving the atoms mostly along c, with 47% of its kinetic energy on Na, 27% on Ba and 19% on Pd. Under 40 cm⁻¹ the fit can be off by tens of cm⁻¹, and can hide a weak instability. A mode can be low because its atoms are heavy, so these shares needn't show which atom is held most loosely.", "At 600 K its phonons are strongly damped. Heat then also shifts their frequencies, which is left out, and can change the value by a third or more. The widths and the four-phonon share may be too high, and the conductivity too low, since the crystal has stiff bonds, with phonons up to 1561 cm⁻¹, and where such bonds swing, as in a molecular ion, this method can overstate four-phonon scattering. Hydrogen's zero-point motion is large, and its effect on the force constants is left out. In our test, r²SCAN gave LiH 1.5 times its measured conductivity, and NaH 3 times a pressed pellet's.", "In its harmonic spectrum, by frozen waves, a mode at Γ or on the zone's boundary is too soft, beside the calculation's noise, to be sure of its frequency or that it's real."]}, "run_times": {"this_property": ["Drawing of randomly displaced supercells: 1 s on 4 vCPUs (AMD EPYC).", "r²SCAN single point, 52 runs: from 6 s (48 atoms, 2×2×2 k-mesh) to 20 s (60 atoms, 18 k-points) on 16 vCPUs, summing to 8.7 min.", "r²SCAN single point, 14 runs (36 atoms): from 12 s (2×2×2 k-mesh) to 20 s (12 k-points) on 4 vCPUs (AMD EPYC), summing to 3.4 min.", "r²SCAN DFPT permittivity and Born charges with their ground state (12 atoms, 5×5×5 k-mesh, further k-points of its own for the field's response): 14 s on 16 vCPUs (AMD EPYC).", "phono3py and FourPhonon, phonon Boltzmann transport with three-phonon scattering and randomly sampled four-phonon processes, after a fit of force constants to given forces (12 atoms, 729 three-phonon q-points): 2.5 min on 16 vCPUs (AMD EPYC).", "Together these used 3.3 vCPU-hours."]}}